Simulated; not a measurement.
{"formula": "Ti2TaGe", "space_group": "P4/mmm", "property": "plasma frequency and Fermi velocity", "method": {"name": "r²SCAN", "program": "The DFT code and BoltzTraP2 26.3.1", "known_error": "In our tests on 28 metals, its plasma frequencies missed the measured ones by 13% in the median and were mostly too high, most of all in the magnets Fe and FeSn, at 1.7 and 2.6 times the measured."}, "notes": ["BoltzTraP2 interpolated the bands from 702 irreducible k-points. The sums over the Fermi surface are at 300 K, without spin–orbit coupling. The plasma frequency is Drude's, unscreened. All electrons are taken to have one mean free path λ, which isn't calculated. Correlations that make electrons heavier are left out."], "structure": {"cell": {"a": 3.341, "c": 5.858}, "sites": [["Ti", "2g", 0, 0, 0.2601], ["Ta", "1c", 0.5, 0.5, 0], ["Ge", "1d", 0.5, 0.5, 0.5]], "relaxed_in": "r²SCAN", "starting_structure": "a calculated one from the Alexandria database"}, "values": {"plasma_frequency_eV": 3.76, "rms_fermi_velocity_1e5_m_per_s": 3.3, "resistivity_times_mean_free_path_1e-16_ohm_m2": 12.5, "lowest_plasma_frequency_eV": 3.42, "highest_plasma_frequency_eV": 3.91, "resistivity_times_mean_free_path_along_best_axis_1e-16_ohm_m2": 11.5, "resistivity_times_mean_free_path_along_worst_axis_1e-16_ohm_m2": 15.3}, "ground_state": {"method": "r²SCAN", "program": "dft", "energy_above_hull_meV_per_atom": 117, "magnetic_order": "none"}, "notes_on_the_results": {"notes": ["The plasma frequency is 3.91 eV in the ab plane and 3.42 along c, with a root mean square of 3.76. On their own k-mesh, these sums have 0.81 states per eV and atom at the Fermi level.", "The resistivity times λ is 11.5 × 10⁻¹⁶ Ω m² in the ab plane and 15.3 along c, with a harmonic mean of 12.5."]}, "run_times": {"this_property": ["r²SCAN single point with band energies, 5 runs (4 atoms, 648 k-points): from 10 s (bands at 126 k-points) to 17 s (bands at 702 k-points) on 4 vCPUs (Intel Xeon), summing to 70 s.", "BoltzTraP2, band interpolation and Boltzmann transport, 3 runs (4 atoms, 5 bands): from 3 s (126 irreducible k-points) to 5 s (702 irreducible k-points) on 4 vCPUs (AMD EPYC), summing to 11 s.", "Together these used 5.4 vCPU-minutes."]}}